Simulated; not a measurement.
{"formula": "Cu2HgO4", "space_group": "I4_1/a", "property": "electric field gradients and quadrupole couplings", "method": {"name": "r²SCAN", "program": "dft", "known_error": "These runs use's own PAW data, which differ from the ground state's."}, "notes": ["The gradients are for atoms at rest. Vzz is the tensor's principal value of largest size. A coupling is the size of eQVzz/h, for the isotope's tabulated quadrupole moment Q (Stone, IAEA, INDC(NDS)-0833, 2021).", "Spin–orbit coupling is left out, which can move the gradients at and beside Hg. In our tests it moved some heavy elements' by next to nothing, and Bi's in Bi₂Se₃ by over half.", "We haven't compared a gradient at Hg with measurement, so the known error doesn't cover it."], "caution": "The crystal's structure or ground state is in some doubt; see the notes after the results.", "values": {"sites": {"Cu": {"Vzz_1e21_V_per_m2": -10.5, "asymmetry": 0.25, "isotope": "63Cu", "quadrupole_coupling_size_MHz": 55.7, "highest_NQR_line_MHz": 28.1}, "Hg": {"Vzz_1e21_V_per_m2": -2.7, "asymmetry": 0.0, "Vzz_axis": "along c", "isotope": "201Hg", "quadrupole_coupling_size_MHz": 25.3, "highest_NQR_line_MHz": 12.6}, "O": {"Vzz_1e21_V_per_m2": -10.5, "asymmetry": 0.44, "isotope": "17O", "quadrupole_coupling_size_MHz": 6.52, "highest_NQR_line_MHz": 1.89}}}, "structure": {"origin_choice": 2, "cell": {"a": 5.762, "c": 9.348}, "sites": [["Cu", "8c", 0, 0, 0], ["Hg", "4b", 0, 0.25, 0.625], ["O", "16f", 0.1367, 0.0211, 0.824]], "relaxed_in": "r²SCAN", "starting_structure": "a calculated one, made by putting other elements into a structure from the Materials Project or the Crystallography Open Database and relaxing it with the learned potential PET-OMat"}, "ground_state": {"method": "r²SCAN", "program": "dft", "energy_above_hull_meV_per_atom": 0, "magnetic_order": "none"}, "notes_on_the_results": {"notes": ["The remaining notes are on the crystal's structure and ground state.", "Learned potentials relaxed some other structures of this formula and put them higher, and DFT didn't calculate them, so one may still be lower.", "In r²SCAN, a gap as narrow as this crystal's is often half the real one, or less."]}, "run_times": {"this_property": ["r²SCAN single point with electric field gradients (14 atoms, 245 k-points): 24 s on 4 vCPUs (Intel Xeon)."]}}